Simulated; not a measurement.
{"material": "amorphous Ga₃₄In₃₃Zn₃₃ oxide", "nominal_atomic_percent": {"Ga": 14.56, "In": 14.13, "O": 57.17, "Zn": 14.13}, "how_its_cells_were_made": "The learned potential PET-MAD-S 1.6 cooled 6 melts of about 99 atoms (starting temperature 3100 to 3500 K) at 68 to 77 K/ps, with its pressure corrected to DFT's, to 45% of their starting temperature, and then to 300 K in a few ps. VASP, in r²SCAN+rVV10 without spin, then relaxed each glass's atoms and volume at 0 K. Springs kept the hot anions from pairing. So fast a quench leaves more disorder than a real glass has, and the composition may really crystallise or unmix.", "cell": "Number 2 of 6. One cell's values scatter about the glass's.", "atoms_in_the_cell": {"Ga": 14, "In": 14, "O": 56, "Zn": 14}, "structure": {"method": "A learned potential's quench, last relaxed in r²SCAN+rVV10 by our DFT code.", "cubic_cell_side_angstrom": 10.707, "positions_angstrom": {"Ga": [[10.6, 1.16, 0.51], [4.61, 3.54, 3.82], [9.69, 4.24, 0.77], [6.01, 0.68, 9.15], [7.62, 2.29, 4.27], [5.8, 2.78, 7.06], [6.42, 6.86, 10.7], [9.06, 10.43, 2.81], [9.37, 7.1, 10.26], [5.77, 5.55, 7.5], [10.33, 8.92, 5.09], [7.78, 10.51, 6.36], [8.29, 9.65, 9.64], [3.94, 9.72, 3.32]], "In": [[1.0, 8.8, 1.77], [0.12, 3.48, 3.85], [1.73, 6.42, 0.07], [6.75, 8.31, 4.23], [2.13, 6.18, 4.0], [4.42, 6.6, 2.04], [0.7, 4.02, 8.74], [2.71, 9.07, 6.47], [4.38, 1.34, 1.13], [2.89, 1.31, 8.83], [2.2, 3.54, 1.41], [4.81, 4.09, 10.09], [0.91, 6.49, 6.76], [0.59, 9.75, 9.0]], "O": [[6.21, 5.62, 9.36], [6.3, 5.85, 1.5], [4.39, 2.79, 5.52], [1.74, 2.65, 7.65], [8.54, 8.87, 5.6], [1.24, 4.75, 5.5], [9.39, 0.61, 6.77], [0.57, 8.61, 6.63], [6.99, 2.26, 8.66], [3.98, 8.67, 8.08], [5.09, 8.1, 0.44], [9.61, 5.96, 6.86], [3.25, 2.68, 10.45], [6.33, 7.05, 6.69], [9.54, 3.43, 8.15], [3.49, 5.3, 0.5], [4.61, 4.15, 7.93], [8.83, 5.34, 10.22], [1.35, 0.71, 10.19], [0.72, 4.36, 0.09], [4.84, 8.12, 3.45], [5.89, 2.69, 0.52], [0.22, 7.68, 3.8], [7.08, 0.07, 10.68], [0.66, 2.09, 2.06], [10.42, 10.45, 4.08], [6.43, 3.49, 3.58], [10.5, 7.09, 1.01], [6.84, 1.52, 5.78], [7.79, 9.13, 2.63], [2.68, 7.13, 5.75], [3.56, 2.53, 2.67], [7.08, 10.03, 8.16], [9.59, 0.28, 9.56], [9.7, 8.39, 9.02], [10.17, 10.21, 1.34], [4.05, 5.26, 3.65], [3.4, 10.37, 4.97], [2.41, 10.21, 2.4], [4.38, 0.16, 10.05], [7.79, 8.06, 10.59], [1.29, 2.02, 4.92], [1.36, 5.97, 8.72], [1.22, 4.8, 2.74], [1.84, 8.54, 10.35], [7.04, 4.28, 6.93], [2.41, 7.25, 2.08], [9.21, 4.7, 2.46], [8.13, 1.31, 2.79], [9.25, 2.51, 0.3], [6.11, 9.75, 5.66], [9.11, 3.14, 4.89], [4.8, 1.22, 7.68], [7.93, 6.56, 4.12], [1.8, 10.69, 7.54], [5.23, 10.7, 2.43]], "Zn": [[9.0, 4.22, 6.41], [4.87, 0.69, 5.67], [7.3, 5.09, 2.97], [2.52, 3.28, 5.95], [9.63, 6.58, 2.92], [8.91, 1.63, 8.37], [3.74, 8.97, 9.98], [5.69, 8.75, 7.33], [7.86, 4.15, 8.97], [1.46, 0.8, 3.45], [7.54, 1.83, 0.96], [8.22, 6.93, 6.14], [0.5, 1.15, 6.45], [6.35, 9.51, 1.33]]}}, "density": {"method": "The volume that VASP's r²SCAN+rVV10 gave after the learned potential's quench.", "known_error": "It was 4% from the measured density (root mean square) in 45 oxide glasses and dense films.", "g_per_cm3": 5.95}, "thermal_conductivity": {"method": "Calculated by the harmonic theory of Allen and Feldman, in r²SCAN+rVV10 without spin, by our plane-wave PAW DFT code. That relaxed the cell's atoms again at its volume, to 0.003 eV/Å, and found its force constants by perturbation theory, at 500 eV and Γ. They were interpolated to 4×4×4 wavevectors, with the long-ranged forces of the Born charges. A mode's diffusivity sums its couplings to the others by the heat flux, and we gave that sum's delta function a Gaussian's standard deviation of 1 meV, which is four spacings of the lower half of the modes. The modes have Bose–Einstein statistics, and the structure is frozen at every temperature. Anharmonicity, the long free paths of sound waves, any electrons' heat and a film's interfaces are left out.", "known_error": "It usually reads low, and it failed its check on films. For about 55 bulk oxide glasses at room temperature, it gave a median 0.8 of the measured value, and 0.65 to 1.1 for eight in ten. About a quarter of those were measured as diffusivities, which we multiplied by our own heat capacities. For 19 oxide and nitride films the median was 0.8 too, but that range was 0.5 to 1.6, and it predicted the changes between one laboratory's films no better than assuming none. In–Zn and In–Ga–Zn oxides read 0.45 to 0.75, and no oxide of Hf or Zr could be checked. Other temperatures are nearly unchecked, and the cold values can be much lower still, as Si₃N₄'s was at 100 K.", "at_300_k_w_per_m_k": 0.761, "along_x_y_and_z_at_300_k_w_per_m_k": [0.761, 0.824, 0.699], "by_temperature_w_per_m_k": {"100 K": 0.443, "150 K": 0.573, "200 K": 0.66, "250 K": 0.72, "300 K": 0.761, "400 K": 0.811, "500 K": 0.838, "600 K": 0.854}}, "dielectric_response": {"method": "Perturbation theory in r²SCAN+rVV10 by our DFT code, on a shifted 2×2×2 mesh, with the ions' part from the harmonic modes at Γ. One soft mode can dominate that part in a cell.", "known_error": "These weren't themselves checked against measurements. In 356 oxide cells both constants were a median 2% above those of a method in VASP, whose static constant erred by about 25% against measured oxides. That one was 1.6 to 1.8 times too high for five of nine films with much La or Zr, and only 0.4 to 0.6 of the four highest measured constants, those of Nb₂O₅, SrTa₂O₆, LaLuO₃ and a bismuth borate.", "electronic_dielectric_constant": 4.06, "static_dielectric_constant": 12.3, "mean_born_charges_e": {"Ga": 2.88, "In": 3.19, "O": -2.05, "Zn": 2.15}}, "run_times": ["r²SCAN+rVV10 relaxation, perturbation theory with a field and Allen–Feldman sums in our DFT code (98 atoms): 717 s on 16 vCPUs (AMD EPYC)."]}